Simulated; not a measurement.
{"formula": "Ba3CaP2Cl2", "space_group": "Cm", "property": "band gap", "method": {"name": "HSE06, without phonons or spin–orbit coupling, but for the values that name the coupling", "program": "dft", "known_error": "In our tests on 150 semiconductors to which it gave 1 to 4 eV, HSE06 missed the measured gap by 0.3 eV on average, and was up to about 1 eV too narrow in ionic ones."}, "notes": ["Coordinates of k are in the reciprocal axes of the conventional cell."], "structure": {"cell": {"a": 14.813, "b": 4.525, "c": 7.845, "beta": 100.26}, "sites": [["Ba", "2a", 0, 0, 0], ["Ba", "2a", 0.2362, 0, 0.7437], ["Ba", "2a", 0.5067, 0, 0.4953], ["Ca", "2a", 0.7155, 0, 0.233], ["P", "2a", 0.1254, 0, 0.3619], ["P", "2a", 0.6191, 0, 0.8784], ["Cl", "2a", 0.3574, 0, 0.1351], ["Cl", "2a", 0.8637, 0, 0.5932]], "relaxed_in": "r²SCAN+rVV10", "starting_structure": "a calculated one, made by putting other elements into a structure from the Materials Project or the Crystallography Open Database and relaxing it with the learned potential PET-OMat"}, "values": {"band_gap_eV": 1.91, "gap_type": "indirect", "valence_top_at": "Γ", "conduction_bottom_at": "zone-boundary point k = (1, 0, 0)", "least_direct_gap_eV": 1.95, "least_direct_gap_at": "zone-boundary point k = (0.5, 0.5, −0.5)", "band_gap_with_spin_orbit_eV": 1.9}, "ground_state": {"method": "r²SCAN+rVV10", "program": "dft", "energy_above_hull_meV_per_atom": 31, "band_gap_eV": 1.42, "magnetic_order": "none"}, "notes_on_the_results": {"notes": ["The gap with spin–orbit coupling is HSE06's, less the 0.01 eV that the coupling takes from the gap in r²SCAN on this structure."]}, "run_times": {"this_property": ["HSE06 single point with band energies (8 atoms, 72 k-points, bands at 5 k-points): 23 s on 16 vCPUs (AMD EPYC).", "r²SCAN single point, 2 runs (8 atoms): 13 s (36 k-points) and 33 s (160 k-points) on 4 vCPUs (Intel Xeon).", "r²SCAN single point with band energies, 4 runs (8 atoms, 36 k-points): from 9 s (bands at 6 k-points) to 34 s (bands at 100 k-points) on 4 vCPUs (Intel Xeon), summing to 91 s.", "r²SCAN+SOC single point with band energies (8 atoms, 36 k-points, with a search for the band edges over many further k-points): 54 s on 16 vCPUs (Intel Xeon).", "Together these used 30 vCPU-minutes.", "Of these, the runs added for a study of the band edges with spin–orbit coupling (methods run: r²SCAN, r²SCAN+SOC) used 24 vCPU-minutes.", "A calculation may also rest on runs that weren't added for it."]}}